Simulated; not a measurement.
{"formula": "Na4Hf2Ge3O12", "space_group": "R-3c", "property": "electric field gradients and quadrupole couplings", "method": {"name": "r²SCAN", "program": "dft", "known_error": "In our tests on 74 crystals, 83 quadrupole couplings of various elements lay typically 10% from the measured ones, and within 25% four times in five, though small ones can be far off."}, "notes": ["The gradients are for atoms at rest. Vzz is the tensor's principal value of largest size. A coupling is the size of eQVzz/h, for the isotope's tabulated quadrupole moment Q (Stone, IAEA, INDC(NDS)-0833, 2021). A site's number counts its element's sites in the structure's order.", "Spin–orbit coupling is left out, which can move the gradients at and beside Hf. In our tests it moved some heavy elements' by next to nothing, and Bi's in Bi₂Se₃ by over half.", "The remaining notes are on the crystal's structure and ground state.", "The gap in r²SCAN is typically 20 to 30% too narrow, by our tests."], "structure": {"cell": {"a": 9.455, "c": 22.271}, "sites": [["Na", "6b", 0, 0, 0], ["Na", "18e", 0.3788, 0, 0.25], ["Hf", "12c", 0, 0, 0.1435], ["Ge", "18e", 0.7054, 0, 0.25], ["O", "36f", 0.019, 0.1784, 0.4188], ["O", "36f", 0.0162, 0.1965, 0.6863]], "relaxed_in": "r²SCAN", "starting_structure": "a measured one from the Crystallography Open Database"}, "values": {"sites": {"Na1": {"Vzz_1e21_V_per_m2": -1.03, "asymmetry": 0.0, "Vzz_axis": "along c", "isotope": "23Na", "quadrupole_coupling_size_MHz": 2.58, "highest_NQR_line_MHz": 1.29}, "Na2": {"Vzz_1e21_V_per_m2": -0.91, "asymmetry": 0.16, "Vzz_axis": "at 60° to its shortest bond (to O)", "isotope": "23Na", "quadrupole_coupling_size_MHz": 2.28, "highest_NQR_line_MHz": 1.14}, "Hf": {"Vzz_1e21_V_per_m2": 9.44, "asymmetry": 0.0, "isotope": "177Hf", "quadrupole_coupling_size_MHz": 769, "highest_NQR_line_MHz": 165}, "Ge": {"Vzz_1e21_V_per_m2": 2.51, "asymmetry": 0.62, "isotope": "73Ge", "quadrupole_coupling_size_MHz": 11.9, "highest_NQR_line_MHz": 1.92}, "O1": {"Vzz_1e21_V_per_m2": 8.82, "asymmetry": 0.06, "isotope": "17O", "quadrupole_coupling_size_MHz": 5.46, "highest_NQR_line_MHz": 1.64}, "O2": {"Vzz_1e21_V_per_m2": 8.33, "asymmetry": 0.08, "isotope": "17O", "quadrupole_coupling_size_MHz": 5.16, "highest_NQR_line_MHz": 1.55}}}, "ground_state": {"method": "r²SCAN", "program": "dft", "energy_above_hull_meV_per_atom": 9, "magnetic_order": "none"}, "run_times": {"this_property": ["r²SCAN single point with electric field gradients (42 atoms, 4×4×4 k-mesh): 20 s on 16 vCPUs (AMD EPYC)."]}}